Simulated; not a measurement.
{"formula": "Cs2NaEuF6", "space_group": "Fm-3m", "property": "band gap", "method": {"name": "HSE06, without phonons or spin–orbit coupling", "program": "dft", "known_error": "We have no test on trivalent europium, whose empty 4f level may set the gap, and in our tests on three chalcogenides of divalent europium, whose gaps start from 4f levels, HSE06 was 1 to 1.5 eV narrower than the measured gap."}, "notes": ["The least direct gap is taken within one spin.", "HSE06 with spin–orbit coupling isn't set up here for magnets.", "Spin–orbit coupling, which is left out, splits a partly filled f shell, and may change this gap markedly.", "The remaining notes are on the crystal's structure and ground state.", "r²SCAN puts Eu's filled 4f levels too high, which narrows the gap of a compound of divalent Eu or closes it, and its volume can be 5% too small. It also binds trivalent Eu too weakly, by about 0.6 eV for each Eu atom beyond its usual error, in our test against measurement.", "r²SCAN can choose the wrong magnetic order, or give one to a crystal that really has none."], "caution": "The crystal's structure or ground state is in some doubt; see the notes after the results.", "values": {"band_gap_eV": 5.21, "gap_type": "indirect", "valence_top_at": "Γ", "conduction_bottom_at": "L", "least_direct_gap_eV": 5.24, "least_direct_gap_at": "Γ", "band_gap_with_spin_orbit_eV": null}, "structure": {"cell": {"a": 9.102}, "sites": [["Cs", "8c", 0.25, 0.25, 0.25], ["Na", "4a", 0, 0, 0], ["Eu", "4b", 0.5, 0.5, 0.5], ["F", "24e", 0.2552, 0, 0]], "relaxed_in": "r²SCAN", "starting_structure": "a calculated one from the Alexandria database"}, "ground_state": {"method": "r²SCAN", "program": "dft", "energy_above_hull_meV_per_atom": 0, "band_gap_eV": 0.94, "magnetic_order": "ferromagnetic", "kind_of_order_is_decided_in_this_method": false}, "notes_on_the_results": {"notes": ["Both edges belong to the majority spin.", "The remaining notes are on the crystal's structure and ground state.", "Its Eu has a moment of about 6 μB, which marks it as trivalent, or nearly so. The real trivalent ion has no moment in its ground state, since its orbital moment, which is left out here, cancels its spin. r²SCAN also puts its one empty majority-spin 4f level at or just above the Fermi level, which closes any real gap or makes it far too narrow.", "The magnetic order is undecided, since the lowest states are too close to rank with confidence.", "A distortion to a lower symmetry strains the crystal by up to 0.5% and shifts atoms by up to 0.02 Å, which is averaged out in the structure that is given."]}, "run_times": {"this_property": ["HSE06 single point with band energies (10 atoms, 50 k-points, bands at 3 k-points, spin-polarised): 23 s on 16 vCPUs (Intel Xeon)."]}}